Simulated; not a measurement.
{"formula": "RbTcF5", "space_group": "C2/c", "property": "band gap", "method": {"name": "HSE06, without phonons or spin–orbit coupling", "program": "dft", "known_error": "In our one test on a magnet of a 4d or 5d metal HSE06's gap was about 2 eV wider than the measured one, and in 44 magnetic insulators of 3d metals it missed by 0.7 eV on average."}, "notes": ["Excitations within a partly filled d shell can absorb light far below this gap.", "Coordinates of k are in the reciprocal axes of the conventional cell.", "The remaining notes are on the crystal's structure and ground state.", "r²SCAN can choose the wrong magnetic order, or give one to a crystal that really has none."], "caution": "The crystal's structure or ground state is in some doubt; see the notes after the results.", "values": {"band_gap_eV": 3.43, "gap_type": "indirect", "valence_top_at": "zone-boundary point k = (1, 0, −0.5)", "conduction_bottom_at": "Γ", "least_direct_gap_eV": 3.46, "least_direct_gap_at": "zone-boundary point k = (1, 0, 0)"}, "structure": {"cell": {"a": 7.915, "b": 7.884, "c": 7.686, "beta": 92.69}, "sites": [["Rb", "4e", 0, 0.4664, 0.25], ["Tc", "4a", 0, 0, 0], ["F", "4e", 0, 0.0726, 0.25], ["F", "8f", -0.0548, 0.2298, 0.94], ["F", "8f", 0.2366, -0.0509, 0.4953]], "relaxed_in": "r²SCAN", "starting_structure": "a calculated one from the Alexandria database"}, "ground_state": {"method": "r²SCAN", "program": "dft", "energy_above_hull_meV_per_atom": 33, "band_gap_eV": 1.84, "magnetic_order": "antiferromagnetic"}, "notes_on_the_results": {"notes": ["The remaining notes are on the crystal's structure and ground state.", "The crystal's relaxation moved far from the starting structure.", "The crystal lies 33 meV per atom above another structure of this formula, one built by analogy in space group P2_12_12_1."]}, "run_times": {"this_property": ["HSE06 single point (14 atoms, 32 k-points, spin-polarised): 12 s on 16 vCPUs (AMD EPYC)."]}}